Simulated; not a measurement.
{"fragment": "SiFI", "formula": "SiFI", "face": "Mo₅Si₃(110)", "about": "Part of a network of reactions for the thermal atomic layer deposition of Mo5Si3 on itself. The slab was cut from the crystal at rev-vdW-DF2's lattice (a = 9.661, c = 4.905 Å), and is 6.8 Å thick, with its lowest 39% of atoms held and Si outermost. In rev-vdW-DF2 it had the lowest surface energy of 18 endings of 3 low-index faces that aren't polar, each in its smallest cell, at chemical potentials midway between those of the film's equilibria with its two neighbouring solids. In rev-vdW-DF2's tests of this slab with Cl, CO and an adatom, a finer k-mesh than the energies' moved an energy of adsorption by up to 0.01 eV (0.7%), a wider cell (where the site was the same) by 0.010 eV (0.5%), and more held layers by 0.11 eV (5.8%), where the percentages are of those energies' mean size.", "method": "Plane-wave PAW DFT. rev-vdW-DF2 made the structures and vibrations, from starts that learned potentials proposed, and r²SCAN+rVV10, optB88-vdW and RPBE are single points on those structures. optB88-vdW is close kin to rev-vdW-DF2, so their agreement shows little, and RPBE has no dispersion, so it binds large fragments too weakly. A star marks what is adsorbed. Each fragment is alone in its cell on a clean face, where a film that grows is crowded and rough. Energies are electronic, with no zero-point energy unless they say so. The slab is Mo30Si24, with its lowest 21 atoms held, in a cell of 1.01 nm² by 22.5 Å, with a dipole correction. Its k-mesh is 2×2 shifted for structures and 3×3 for energies, which are extrapolated from a Gaussian smearing of 0.2 eV. Each energy had a search for lower electronic states. rev-vdW-DF2's also tested for a magnet, and the other methods have spin only where it found one. Free molecules and solids were relaxed in rev-vdW-DF2 too, in cells and meshes of their own, and each method has one cutoff for them and the slab. Atoms count as bonded within 1.22 times the sum of their covalent radii plus 0.1 Å, and hollows of different stacking aren't told apart. Wavenumbers are with the slab held still, so by the reduced mass the stretch of a bond to one of its atoms is too low, by up to about half where that atom is much the lighter.", "search": "The learned potential PET-MAD relaxed 112 starts, which were made by docking it at random sites. It then tried 64 changes to the lowest. Another learned potential relaxed 144 more starts. DFT relaxed 4 of the proposed structures.", "known_errors": ["Against 9 binding energies of H, O and small molecules on Ru, Rh and Ir, derived from measurements, the mean absolute error was 0.33 eV (29% of the mean size) in rev-vdW-DF2, 0.49 (43%) in r²SCAN+rVV10, 0.33 (29%) in optB88-vdW and 0.29 (25%) in RPBE. In rev-vdW-DF2, all of them were too strong. RPBE's error is mostly that of NH₃ and two alkanes, which it binds too weakly or not at all. In rev-vdW-DF2, 7 differences between them of over 0.2 eV (0.61 on average) were 25% off, and 100% had the right sign. So rev-vdW-DF2 missed our pass mark (0.2 eV and 25%, with differences under 50% off and 85% right in sign). Trends between faces are barely tested. No measured case had a halogen, a precursor or a large ligand, or was on Mo or a compound.", "A random 75 early fragments were searched again, about three times as hard and from another seed. In rev-vdW-DF2 that found a state over 0.1 eV lower (3% of a mean formation energy) in 6 of them, by at most 0.8 eV. The larger ones among them had had about 50 to 65 starts on PET-MAD, where later ones have 112."], "first_starts_that_became_something_else_on_PET-MAD": {"SiF* + I*": 37, "F* + I* + Si*": 3}, "formation_energy_eV": {"reaction": "HF(g) + SiH4(g) + HI(g) → SiFI* + 3 H2(g)", "rev-vdW-DF2": -3.06, "r²SCAN+rVV10": -3.14, "optB88-vdW": -3.11, "RPBE": -2.21, "range": "0.93 eV, 32% of their mean size (0.08 eV without RPBE)", "signs": "agree"}, "in_rev-vdW-DF2": {"bonded": "Si to 2 Mo", "bonds_to_the_slab_Å": {"Si2–Mo(s)": [2.5, 2.5]}, "own_bonds_Å": {"F1–Si2": 1.62, "Si2–I3": 2.51}, "bader_charge_e": -0.23, "bader_charges_e": {"F1": -0.87, "Si2": 1.12, "I3": -0.48}, "work_function_eV": {"clean": 4.92, "with_it": 5.38}, "d_band_centre_of_the_bonded_atoms_when_clean_eV": -0.32, "largest_move_of_a_slab_atom_Å": 0.15, "wavenumbers_cm-1": "24 27 70 101 177 204 216 381 796", "poses_and_their_eV_above_it_on_the_structures_mesh": [["Si to 2 Mo", 0.0], ["Si to 2 Si; I to 1 Mo", 0.44], ["Si to 1 Mo and 1 Si", 0.49]], "structure_Å": "F1 0.00 0.00 2.25; Si2 0.90 -0.83 1.19; I3 2.36 -2.19 2.71; Mo(s) 1.83 0.22 -0.88; Mo(s) -0.09 -1.84 -0.88"}, "run_times": ["a search for a fragment's poses with the learned potential PET-MAD (57 atoms): 319 s on 16 vCPUs (AMD EPYC).", "relaxations with a learned potential, and not DFT (57 atoms): 18 s on one shared H100.", "rev-vdW-DF2 relaxation of a slab, 5 runs (54 to 57 atoms): 20 to 91 s each on 16 vCPUs (AMD EPYC, Intel Xeon).", "rev-vdW-DF2 single point on a slab, with a search for lower electronic states, 3 runs (54 to 57 atoms): 14 to 187 s each on 16 vCPUs (AMD EPYC, Intel Xeon).", "r²SCAN+rVV10 single point on a slab, with a search for lower electronic states, 2 runs (54 to 57 atoms): 66 to 105 s each on 16 vCPUs (AMD EPYC, Intel Xeon).", "optB88-vdW single point on a slab, with a search for lower electronic states, 2 runs (54 to 57 atoms): 19 to 24 s each on 16 vCPUs (AMD EPYC).", "RPBE single point on a slab, with a search for lower electronic states, 2 runs (54 to 57 atoms): 16 to 52 s each on 16 vCPUs (AMD EPYC, Intel Xeon).", "rev-vdW-DF2 force constants of an adsorbate by finite differences in the DFT code (57 atoms): 188 s on 16 vCPUs (AMD EPYC)."]}